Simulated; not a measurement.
{"formula": "Sr3Ta6Si4O26", "space_group": "P-62m", "property": "refractive index and optical absorption", "method": {"name": "r²SCAN by independent particles, moved to HSE06's gap, without excitons, local fields, phonons or spin–orbit coupling", "program": "dft", "known_error": "In our tests on 54 crystals with direct gaps over 1.2 eV, it missed the refractive index measured below the gap by 3% on average, while Abbe numbers were about a quarter too high, and absorption near the edge was often only half the measured."}, "notes": ["The onsets share the error of HSE06's gap. In our tests on 35 oxides of early transition metals to which it gave over 4 eV, HSE06's gap was always wider than the measured one, mostly an edge of absorption, by 1.0 eV on average.", "The remaining notes are on the crystal's structure and ground state.", "In a wide-gap oxide of Ti, V, Nb, Ta, Mo or W, the gap in r²SCAN is typically 0 to 15% below the measured edge of absorption, by our tests."], "values": {"refractive_index_at_long_wavelengths": 1.89, "electronic_permittivity": 3.58, "refractive_index_at_589_nm": 1.93, "refractive_index_at_589_nm_by_polarisation": {"across c": 1.89, "along c": 2.01}, "birefringence_at_long_wavelengths": 0.1, "birefringence_at_589_nm": 0.115, "abbe_number": 33, "onset_of_direct_absorption_at_1_per_μm_eV": 5.13, "onset_above_band_gap_eV": 0.38, "onset_of_direct_absorption_at_10_per_μm_eV": 5.48, "direct_absorption_at_589_nm_per_μm": 0, "efficiency_of_an_ideal_solar_cell_0.5_μm_thick_by_direct_absorption_percent": 0.0}, "structure": {"cell": {"a": 8.932, "c": 7.633}, "sites": [["Sr", "3f", 0.3993, 0, 0], ["Ta", "6i", 0.7616, 0, 0.255], ["Si", "4h", "1/3", "2/3", 0.2891], ["O", "2d", "1/3", "2/3", 0.5], ["O", "3f", 0.7848, 0, 0], ["O", "3g", 0.713, 0, 0.5], ["O", "6i", 0.187, 0, 0.2713], ["O", "12l", 0.1774, 0.6868, 0.2061]], "relaxed_in": "r²SCAN", "starting_structure": "a measured one from the Crystallography Open Database"}, "ground_state": {"method": "r²SCAN", "program": "dft", "energy_above_hull_meV_per_atom": 5, "magnetic_order": "none"}, "notes_on_the_results": {"notes": ["Every transition is moved up by 1.02 eV, which makes the least direct gap 4.75 eV, as in HSE06. That is also its band gap.", "The transition across r²SCAN's least direct gap, at Γ, is forbidden or nearly so: its Kane energy 2|p|²/m is under 0.01 eV. The first transition at that point whose mean Kane energy is 1 eV or more lies 0.76 eV higher.", "Direct absorption that is under 1 per μm, but can still matter in a thick piece, begins at the least direct gap of 4.75 eV.", "Some polarisation reaches 1 per μm at 5.05 eV, and at 5.34 eV all of them do, a spread of 0.29 eV. By axis, it is first reached at 5.34 eV across c and 5.05 eV along c.", "Up to 12 eV, the mean ε₂, smoothed, has peaks of 6.2 at 7.3 eV and 3.5 at 10.9 eV."]}, "run_times": {"this_property": ["HSE06 single point (39 atoms, 3×3×3 k-mesh): 42 s on 16 vCPUs (AMD EPYC).", "r²SCAN single point with independent-particle optics, 2 runs (39 atoms, 4×4×4 k-mesh): 84 s (1 k-point for the optics, 111 empty bands) and 41 min (159 empty bands) on 4 vCPUs (AMD EPYC).", "Together these used 3.0 vCPU-hours."]}}